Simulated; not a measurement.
{"formula": "Ag2HgGeTe2Se2", "space_group": "C2", "property": "refractive index and optical absorption", "method": {"name": "r²SCAN with spin–orbit coupling, by independent particles, with the shift that would give HSE06's gap without the coupling, and without excitons, local fields or phonons", "program": "dft"}, "notes": ["Optical spectrum by independent particles, in the DFT code with r²SCAN and spin–orbit coupling, on the structure that r²SCAN+rVV10 relaxed, without excitons, local fields or phonons. Each transition is smeared by 0.1 eV, which limits how well an onset is placed.", "The remaining notes are on the crystal's structure and ground state.", "The ground state's two gaps alone don't show whether spin–orbit coupling has inverted the bands.", "r²SCAN+rVV10 puts Cu's and Ag's filled d levels too high, so such a compound's gap is typically 0.6 to 1.1 eV too narrow, and can close."], "caution": "Some of these results are doubtful; see the notes after them.", "values": {"refractive_index_at_589_nm": null, "onset_of_direct_absorption_at_1_per_μm_eV": null}, "structure": {"cell": {"a": 13.499, "b": 6.108, "c": 6.079, "beta": 115.28}, "sites": [["Ag", "4c", 0.2451, 0, 0.2891], ["Hg", "2a", 0, 0.4065, 0], ["Ge", "2b", 0, 0.9214, 0.5], ["Te", "4c", 0.1357, 0.1824, 0.8364], ["Se", "4c", 0.1112, 0.7208, 0.3556]], "relaxed_in": "r²SCAN+rVV10", "starting_structure": "a calculated one from the Open Quantum Materials Database"}, "ground_state": {"method": "r²SCAN+rVV10", "program": "dft", "energy_above_hull_meV_per_atom": 32, "magnetic_order": "none"}, "notes_on_the_results": {"notes": ["Since the unshifted direct gap with the coupling is so narrow, none of the figures in these notes is given as a value.", "Every transition is moved up by 0.34 eV, which without the coupling would make the least direct gap 0.58 eV, as in HSE06. The coupling narrows r²SCAN's least direct gap by 0.10 eV, to 0.14 eV, which the shift makes 0.48 eV. It narrows r²SCAN's band gap by 0.10 eV, and the same change turns the 0.58 eV in HSE06 into 0.48 eV.", "Averaged over polarisations, absorption reaches 1 per μm (10⁴ cm⁻¹) at 0.58 eV, which is 0.10 eV above the band gap of 0.48 eV, and 10 per μm at 1.42 eV. At 589 nm (2.10 eV) it is 23 per μm.", "Some polarisation reaches 1 per μm at 0.53 eV, and at 0.68 eV all of them do, a spread of 0.16 eV. The first polarisation lies nearly perpendicular to the ab plane and the last at 19° from a, 80° apart.", "Up to 7 eV, the mean ε₂ has a peak of 10 at 4.0 eV.", "With the ions held, the mean permittivity is 11.46 in the static limit, for a long-wave index of 3.39 and a birefringence of 0.164. At 589 nm the mean refractive index is 3.20 (3.16 at 13° from a, 3.11 along b and 3.32 at 39° from c), with a birefringence of 0.205. That photon's energy lies above the direct gap, so the index there is the real part of a complex one, and can change fast with the wavelength. The mean index doesn't rise from 656 nm to 486, where it is 3.38 and 3.00, so it has no Abbe number.", "Sunlight (AM1.5G) offers 66.8 mA/cm² above the band gap of 0.48 eV, of which a film 500 nm thick on a mirror, with no reflection at its front, absorbs 63.8. With only the radiative loss of a perfect absorber with that gap, the film's efficiency would be 13.1%.", "Without the coupling, by the same functional and shift, absorption would reach 1 per μm at 0.58 eV, which is at its band gap of 0.58 eV; the spread between polarisations would be 0.22 eV; at 589 nm the absorption would be 22 per μm and the index 3.29; the film's efficiency would be 17.4%.", "The shift exceeds the unshifted direct gap with the coupling, so the strength of the absorption near the edge is uncertain. The coupling could be strong enough here to have inverted the bands, which this crystal's symmetry wouldn't show. If it has, this isn't an ordinary insulator's spectrum. With the coupling the unshifted direct gap is under 0.15 eV. In this sum one k-point at so narrow a gap stands for its whole cell of the mesh, or is missed, so the absorption near the edge and the permittivity can be out several times over.", "The remaining notes are on the crystal's structure and ground state.", "The crystal's relaxation moved far from the starting structure."], "on_the_method": {"known_error": "Our tests don't cover a spectrum that fails its checks."}}, "run_times": {"this_property": ["r²SCAN single point, 2 runs (8 atoms): 12 s (48 k-points) and 23 s (200 k-points) on 4 vCPUs (AMD EPYC).", "r²SCAN single point with band energies (8 atoms, 96 k-points, bands at 185 k-points): 17 s on 16 vCPUs (AMD EPYC).", "r²SCAN single point with band energies (8 atoms, 96 k-points, bands at 5 k-points): 19 s on 4 vCPUs (AMD EPYC).", "HSE06 single point with band energies, 2 runs (8 atoms, 75 k-points): 35 s (bands at 3 k-points) and 54 s (bands at 5 k-points) on 16 vCPUs.", "HSE06 single point (8 atoms, 75 k-points): 2.5 min on 16 vCPUs (Intel Xeon Platinum 8259CL).", "r²SCAN+SOC single point with band energies (8 atoms, 75 k-points, with a search for the band edges over many further k-points): 44 s on 16 vCPUs (AMD EPYC).", "r²SCAN+SOC ground state and band symmetries (8 atoms, 4×4×4 k-mesh): 38 s on 16 vCPUs (AMD EPYC).", "r²SCAN+SOC single point with independent-particle optics (8 atoms, 224 k-points, 1,792-point k-mesh for the optics, 82 empty bands): 26 min on 16 vCPUs (AMD EPYC).", "r²SCAN single point with independent-particle optics (8 atoms, 224 k-points, 1,792-point k-mesh for the optics, 41 empty bands): 2.9 min on 16 vCPUs (AMD EPYC).", "r²SCAN single point with independent-particle optics (8 atoms, 128 k-points, 41 empty bands): 19 min on 4 vCPUs (AMD EPYC).", "Together these used 11 vCPU-hours."]}}